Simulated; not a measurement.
{"formula": "La4NiZn3", "space_group": "P4/mmm", "property": "optical response and colour of a metal", "method": {"name": "r²SCAN", "program": "dft", "known_error": "In our tests on 21 metals, its reflectance near 633 nm missed the measured one by 4 percentage points in the median, but by 19 to 28 in copper, TiN and AuAl₂, and in an earlier test by 38 in VN."}, "notes": ["The spectrum is that of independent particles, without local fields or spin–orbit coupling. The free electrons' damping isn't calculated, but taken as 0.1 eV. The transitions between bands are smeared by 0.1 eV, and their lifetimes, which would smooth peaks and dips, are left out.", "A reflectance is a flat surface's at normal incidence, and the colour is that of its mirror reflection in daylight. They and ε are means over polarisations. The film is free-standing and has that mean ε, and the sunlight is AM1.5G. The sphere is far smaller than the wavelength, and a value for a range is a mean over photon energy. The dip is the lowest clear local minimum from 390 to 750 nm, and its place is only rough.", "r²SCAN misplaces the f levels of La, so the transitions from or to them are unreliable.", "The lowest plasmon is taken as the first energy at which ε₁ rises through zero with an ε₂ under 2, or under 5 if that zero is sharp. The strongest peak of energy loss can lie far higher. Over 8 eV ε₁ often grazes zero, so the plasmon can be many eV wide, and another zero could have counted. Its energy hasn't been tested against measurement."], "structure": {"cell": {"a": 3.694, "c": 14.849}, "sites": [["La", "2g", 0, 0, 0.1121], ["La", "2g", 0, 0, 0.3722], ["Ni", "1c", 0.5, 0.5, 0], ["Zn", "1d", 0.5, 0.5, 0.5], ["Zn", "2h", 0.5, 0.5, 0.245]], "relaxed_in": "r²SCAN", "starting_structure": "a calculated one from the Alexandria database"}, "values": {"unscreened_plasma_energy_of_free_electrons_eV": 3.93, "least_unscreened_plasma_energy_over_polarisations_eV": 3.08, "polarisation_of_plasmon_and_onset": "across c", "lowest_plasmon_eV": 11.83, "interband_onset_eV": null, "reflectance_percent": {"450 nm": 58, "550 nm": 61, "633 nm": 57, "650 nm": 58}, "permittivity_at_633_nm": {"ε1": -3.1, "ε2": 21}, "dip_in_reflectance": {"wavelength_nm": 620, "reflectance_percent": 57}, "interband_ε2": {"0.5 eV": 60, "0.75 eV": 56, "1 eV": 31, "1.25 eV": 22, "1.5 eV": 23, "2 eV": 20, "3 eV": 9.2, "5 eV": 6.8}, "plasmonic_quality_−ε1/ε2_at_633_nm": 0.15, "colour_CIELAB": {"L*": 82, "a*": -5, "b*": 2, "C*": 5}, "sunlight_absorbed_by_an_opaque_piece_percent": 38, "daylight_through_a_10_nm_film_percent": 21, "width_of_hyperbolic_range_eV": 0.0, "absorption_of_a_small_sphere_in_water_um2_per_um3": {"400 to 700 nm": 19, "700 to 1350 nm": 5.7}, "mean_interband_ε2_from_800_to_2500_nm": 37}, "ground_state": {"method": "r²SCAN", "program": "dft", "energy_above_hull_meV_per_atom": 31, "magnetic_order": "none"}, "notes_on_the_results": {"notes": ["The free electrons' plasma energy is 3.93 eV (4.3 across c and 3.1 along c). The plasmon is given for light polarised across c, where the crystal conducts best. With the transitions between bands, the lowest plasmon lies at 11.83 eV, where that polarisation's ε₁ rises through zero and ε₂, with the free electrons' part, is 0.41.", "For light polarised across c, the ε₂ of the transitions between bands is already over 1 at 0.3 eV, the lowest energy that is looked at, so no onset is given. A clear window, in which it stays under 1 just above the plasmon, is looked for only where the plasmon lies under 5 eV.", "The absorption of a small sphere of it in water has no strong, clear peak between 0.5 and 5 eV, but rises to 78 μm² per μm³ by 5 eV. The sphere's plasmon needs ε₁ near −3.5 and a small ε₂."]}, "run_times": {"this_property": ["r²SCAN single point with independent-particle optics (8 atoms, 288 k-points, 162 bands, k·p interpolation between the k-points): 2.1 min on 4 vCPUs (AMD EPYC)."]}}